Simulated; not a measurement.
{"formula": "BiSbTeSe2", "space_group": "R3m", "property": "formation and cohesive energy", "units": {"formation energy": "eV per atom", "cohesive energy": "eV per atom"}, "notes": ["These energies are for 0 K, without zero-point motion, and without spin–orbit coupling unless their method names it.", "The starting structure is a calculated one, made by putting other elements into a structure from the Materials Project or the Crystallography Open Database and relaxing it with the learned potential PET-OMat, with 5 atoms in the primitive cell.", "The real crystal has Bi and Sb mixed on one site, and Te and Se on another. This is an ordered model of it, with one element in each plane.", "A method without structure_from relaxed the crystal itself. Its time sums all of its runs on this crystal, with any search of magnetic orders. A method with structure_from starts from that ground state, whose runs its time leaves out, and so does one with relaxed_again_from, which then relaxes the crystal by its own method. Runs on elements and free atoms, which many crystals share, are mostly left out too. Machines differ, so like runs' times can differ severalfold. K-points are counted before symmetry."], "calculated": {"the local density approximation": [{"method": "LDA", "program": "dft", "notes": ["Its PAW files were made for PBE, and in tests two programs' LDA formation energies typically differed by 0.01 eV per atom, and by 0.02 in oxides."], "values": {"formation energy": -0.274}, "vCPU_hours": 0.1, "longest_run": "LDA relaxation (5 atoms, 338 k-points, 7 steps): 21 s on 4 vCPUs (AMD EPYC)"}], "GGAs": [{"method": "BLYP", "program": "dft", "caution": "Some of these results are doubtful; see the notes after them.", "values": {"formation energy": -0.256}, "vCPU_hours": 0.14, "longest_run": "BLYP relaxation (5 atoms, 121 k-points, 24 steps): 61 s on 4 vCPUs (AMD EPYC)", "notes_on_the_results": {"notes": ["Its relaxation moved far from the starting structure, so its bonding may differ from the real crystal's.", "Its layers, chains or molecules are all but unbound in this functional, so its volume probably depends on where the relaxation stopped."]}}, {"method": "PBE", "program": "dft", "values": {"formation energy": -0.29}, "vCPU_hours": 0.09, "longest_run": "PBE relaxation (5 atoms, 338 k-points, 8 steps): 33 s on 4 vCPUs (AMD EPYC)"}, {"method": "PBEsol", "program": "dft", "values": {"formation energy": -0.283}, "vCPU_hours": 0.093, "longest_run": "PBEsol relaxation (5 atoms, 338 k-points, 6 steps): 22 s on 4 vCPUs (AMD EPYC)"}, {"method": "revPBE", "program": "dft", "caution": "Some of these results are doubtful; see the notes after them.", "values": {"formation energy": -0.277}, "vCPU_hours": 0.11, "longest_run": "revPBE relaxation (5 atoms, 121 k-points, 14 steps): 27 s on 4 vCPUs (AMD EPYC)", "notes_on_the_results": {"notes": ["Its relaxation moved far from the starting structure, so its bonding may differ from the real crystal's.", "Its layers, chains or molecules are all but unbound in this functional, so its volume probably depends on where the relaxation stopped."]}}, {"method": "RPBE", "program": "dft", "caution": "Some of these results are doubtful; see the notes after them.", "values": {"formation energy": -0.268}, "vCPU_hours": 0.11, "longest_run": "RPBE relaxation (5 atoms, 121 k-points, 11 steps): 26 s on 4 vCPUs (AMD EPYC)", "notes_on_the_results": {"notes": ["Its relaxation moved far from the starting structure, so its bonding may differ from the real crystal's.", "Its layers, chains or molecules are all but unbound in this functional, so its volume probably depends on where the relaxation stopped."]}}], "GGAs with dispersion forces": [{"method": "PBE+D3", "program": "dft", "values": {"formation energy": -0.298}, "vCPU_hours": 0.099, "longest_run": "PBE+D3 relaxation (5 atoms, 338 k-points, 6 steps): 22 s on 4 vCPUs (AMD EPYC)"}, {"method": "revPBE+D3", "program": "dft", "values": {"formation energy": -0.303}, "vCPU_hours": 0.1, "longest_run": "revPBE+D3 relaxation (5 atoms, 121 k-points, 8 steps): 18 s on 4 vCPUs (AMD EPYC)"}], "meta-GGAs": [{"method": "r²SCAN", "program": "dft", "values": {"formation energy": -0.313, "cohesive energy": 2.74}, "vCPU_hours": 0.11, "longest_run": "r²SCAN relaxation (5 atoms, 338 k-points, 7 steps): 31 s on 4 vCPUs (AMD EPYC)"}, {"method": "r²SCAN+D3", "program": "dft", "values": {"formation energy": -0.32}, "vCPU_hours": 0.089, "longest_run": "r²SCAN+D3 relaxation (5 atoms, 338 k-points, 6 steps): 28 s on 4 vCPUs (AMD EPYC)"}, {"method": "r²SCAN+D4", "program": "dft", "values": {"formation energy": -0.318}, "vCPU_hours": 0.091, "longest_run": "r²SCAN+D4 relaxation (5 atoms, 338 k-points, 6 steps): 30 s on 4 vCPUs (AMD EPYC)"}, {"method": "r²SCAN+rVV10", "program": "dft", "values": {"formation energy": -0.319, "cohesive energy": 2.97}, "vCPU_hours": 0.11, "longest_run": "r²SCAN+rVV10 relaxation (5 atoms, 121 k-points, 8 steps): 24 s on 4 vCPUs (AMD EPYC)"}, {"method": "r²SCAN+rVV10, corrected for spin–orbit coupling", "program": "dft", "structure_from": "r²SCAN+rVV10", "spin_orbit_shift_from": {"formation energy": "r²SCAN+rVV10+SOC"}, "values": {"formation energy": -0.265}, "vCPU_hours": 0.11, "longest_run": "r²SCAN+rVV10+SOC single point with band energies (5 atoms, 100 k-points, with a search for the band edges over many further k-points): 22 s on 16 vCPUs (Intel Xeon)"}, {"method": "r²SCAN, corrected for spin–orbit coupling", "program": "dft", "structure_from": "r²SCAN", "spin_orbit_shift_from": {"formation energy": "r²SCAN+SOC"}, "values": {"formation energy": -0.256}, "vCPU_hours": 0.069, "longest_run": "r²SCAN+SOC single point with band energies (5 atoms, 100 k-points, bands at 8 k-points): 14 s on 4 vCPUs (AMD EPYC)"}], "hybrid functionals": [{"method": "HSE06+D3", "program": "dft", "values": {"formation energy": -0.309}, "vCPU_hours": 0.49, "longest_run": "r²SCAN+rVV10 relaxation (5 atoms, 121 k-points, 8 steps): 24 s on 4 vCPUs (AMD EPYC)"}, {"method": "PBE0", "program": "dft", "values": {"formation energy": -0.283}, "vCPU_hours": 2.3, "longest_run": "PBE0 relaxation (5 atoms, 169 k-points, 8 steps): 3.7 min on 16 vCPUs (Intel Xeon)"}, {"method": "r²SCAN0", "program": "dft", "values": {"formation energy": -0.287}, "vCPU_hours": 0.66, "longest_run": "r²SCAN0 relaxation (5 atoms, 64 k-points, 7 steps): 48 s on 16 vCPUs (AMD EPYC)"}, {"method": "r²SCANh", "program": "dft", "values": {"formation energy": -0.305}, "vCPU_hours": 0.64, "longest_run": "r²SCANh relaxation (5 atoms, 64 k-points, 8 steps): 44 s on 16 vCPUs (AMD EPYC)"}]}, "without_a_value": [{"methods": ["HSE06"], "why": "It gave no result. The structure did not settle into a minimum in HSE06."}, {"methods": ["B3LYP"], "why": "It ran, and gave no value of this that we count. Its report says: Elemental Sb couldn't be calculated in B3LYP, so there is no formation energy."}]}